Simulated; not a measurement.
{"formula": "PdNF", "space_group": "P-1", "property": "lattice thermal conductivity", "of": {"temperature_K": 600}, "method": {"name": "the phonons' Boltzmann equation by relaxation times, with three-phonon and isotope scattering but none by electrons, and wave-like tunnelling between branches, on forces from r²SCAN+rVV10", "program": "The DFT code and phono3py 4.13, with our own scripts for the force constants", "known_error": "In our tests near 300 K, some in PBEsol, crystals that were too anharmonic for this method or had imaginary modes came out at 0.3 to 4 times the measured value."}, "notes": ["The crystal is taken as perfectly ordered, and any mixing of its elements on one kind of site, as in a solid solution, would usually lower the conductivity, and greatly if their masses differ widely.", "The supercells' electrons are smeared by 0.2 eV, which weakens any anomaly that comes from the Fermi surface.", "Wavevectors q are in the reciprocal axes of the conventional cell."], "caution": "Some of these results are doubtful; see the notes after them.", "structure": {"cell": {"a": 3.085, "b": 5.086, "c": 5.495, "alpha": 83.25, "beta": 75.62, "gamma": 78.21}, "sites": [["Pd", "2i", 0.2125, 0.2888, 0.099], ["N", "2i", 0.0389, 0.4538, 0.4086], ["F", "2i", 0.419, 0.1053, 0.7792]], "relaxed_in": "r²SCAN+rVV10", "starting_structure": "a calculated one from the Alexandria database"}, "values": {"conductivity_W_per_m_K": null}, "ground_state": {"method": "r²SCAN+rVV10", "program": "dft", "energy_above_hull_meV_per_atom": 111, "magnetic_order": "none"}, "notes_on_the_results": {"notes": ["The conductivity isn't settled, since the fitted force constants give imaginary phonons, among them a long sound wave of 13i cm⁻¹ at q = (1/12, 1/12, 0) (in the Brillouin zone of P-1), with 76% of its kinetic energy on Pd, 14% on F and 10% on N, so the crystal may be unstable at 0 K in this method, though the error from the fit or the k-points can be as large in a soft mode.", "With the imaginary modes simply left out, phono3py gives 3.5 W/(m K) at 600 K, as a mean over directions, with principal values from 0.93 to 6.7. That is by relaxation times and tunnelling, and without four-phonon scattering. It may be far off, and counts as no value. In our test in DFT, five real crystals with modes of up to 110i cm⁻¹ came out at 0.3 to 1.9 times their measured conductivities.", "In r²SCAN+rVV10 the crystal has no gap, or one of under 0.1 eV. Heat that electrons carry, which is most of a good metal's, is left out, and so is their scattering of phonons. In our test, InAs, InSb and black phosphorus, whose calculated gaps are under 0.1 eV, came within 13% of their measured conductivities. Cu, TiC and θ-TaN came within 15% of the lattice's part in published calculations that have that scattering, but W was 4 times as high. Al was about 2 to 3.5 times as high as published even without it. TiN, HfN, TaC and NbC, which were checked for their high values, were 4 to 9 times as high as published lattice parts.", "A separate calculation of its harmonic spectrum, by frozen waves, found no imaginary mode at its own wavevectors."]}, "run_times": {"this_property": ["Drawing of randomly displaced supercells: 1 s on 4 vCPUs (Intel Xeon).", "r²SCAN+rVV10 single point, 248 runs: from 5 s (18 atoms, 4×4×4 k-mesh) to 36 s (30 atoms, 64 k-points) on 16 vCPUs, summing to 53 min.", "phono3py, harmonic phonons, after a fit of force constants to given forces (6 atoms, 2,057 q-points): 69 s on 16 vCPUs (AMD EPYC).", "phono3py, phonon Boltzmann transport by relaxation times with three-phonon scattering, after a fit of force constants to given forces (6 atoms, 2,057 q-points): 9.4 min on 16 vCPUs (AMD EPYC).", "Together these used 17 vCPU-hours."]}}